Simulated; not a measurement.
{"formula": "Na6PtGe2", "space_group": "R-3m", "property": "electric field gradients and quadrupole couplings", "method": {"name": "r²SCAN", "program": "dft", "known_error": "These runs use's own PAW data, which differ from the ground state's."}, "notes": ["The gradients are for atoms at rest. Vzz is the tensor's principal value of largest size. A coupling is the size of eQVzz/h, for the isotope's tabulated quadrupole moment Q (Stone, IAEA, INDC(NDS)-0833, 2021). A site's number counts its element's sites in the structure's order.", "Spin–orbit coupling is left out, which can move the gradients at and beside Pt. In our tests it moved some heavy elements' by next to nothing, and Bi's in Bi₂Se₃ by over half.", "We haven't compared a gradient at Pt with measurement, so the known error doesn't cover it."], "structure": {"cell": {"a": 5.132, "c": 28.503}, "sites": [["Na", "6c", 0, 0, 0.1909], ["Na", "6c", 0, 0, 0.3044], ["Na", "6c", 0, 0, 0.415], ["Pt", "3a", 0, 0, 0], ["Ge", "6c", 0, 0, 0.0836]], "relaxed_in": "r²SCAN", "starting_structure": "a calculated one from the Alexandria database"}, "values": {"sites": {"Na1": {"Vzz_1e21_V_per_m2": -0.84, "asymmetry": 0.0, "isotope": "23Na", "quadrupole_coupling_size_MHz": 2.11, "highest_NQR_line_MHz": 1.05}, "Na2": {"Vzz_1e21_V_per_m2": 1.52, "asymmetry": 0.0, "isotope": "23Na", "quadrupole_coupling_size_MHz": 3.83, "highest_NQR_line_MHz": 1.91}, "Na3": {"Vzz_1e21_V_per_m2": 1.42, "asymmetry": 0.0, "isotope": "23Na", "quadrupole_coupling_size_MHz": 3.58, "highest_NQR_line_MHz": 1.79}, "Pt": {"Vzz_1e21_V_per_m2": -37.2, "asymmetry": 0.0, "Vzz_axis": "along c (towards a neighbouring Ge)"}, "Ge": {"Vzz_1e21_V_per_m2": -15.6, "asymmetry": 0.0, "isotope": "73Ge", "quadrupole_coupling_size_MHz": 73.7, "highest_NQR_line_MHz": 12.3}}}, "ground_state": {"method": "r²SCAN", "program": "dft", "energy_above_hull_meV_per_atom": 14, "magnetic_order": "none"}, "notes_on_the_results": {"notes": ["By Löwdin's projections in the DFT code, Pt's d orbitals hold 9.20 electrons, and dxy + dx²−y² − (dxz + dyz)/2 − dz² is +0.40, with z along the axis of Vzz. These counts move charge from anions to cations, so they compare only between sites with like neighbours, and to about 0.03 electron. A positive imbalance makes Vzz more positive, but uneven p orbitals, which aren't counted, often outweigh it.", "The gradient at Pt is what is left of large parts that cancel.", "At Na1, Na2, Na3 and Ge, a coarser mesh of k-points may change the gradient by up to a quarter, or by 0.04 × 10²¹ V/m² where it is small."]}, "run_times": {"this_property": ["r²SCAN single point with electric field gradients (9 atoms, 2,048 k-points): 1.8 min on 4 vCPUs (Intel Xeon).", "r²SCAN single point with electric field gradients on a coarser k-mesh as a check (9 atoms, 1,323 k-points): 1.7 min on 4 vCPUs (Intel Xeon).", "r²SCAN single point (9 atoms, 400 k-points): 31 s on 4 vCPUs (Intel Xeon).", "Together these used 16 vCPU-minutes."]}}